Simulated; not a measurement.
{"material": "amorphous Ca₀.₆La₀.₄O₁.₂ on Si", "family": "amorphous insulators on silicon, germanium and other cubic channels", "design": {"channel": "Si", "host": "Ca", "guest": "La", "share": 0.4, "nitrogen": 0}, "what": "one cell of amorphous Ca₀.₆La₀.₄O₁.₂", "formula": "Ca27La18O54", "method": "Quenched from the melt with the learned potential PET-MAD, which also gave the vibrations, and relaxed with its cell in r²SCAN (our DFT code). The gap with vibrations is from one snapshot, so its difference from the gap at rest is noisy. A gap is at Γ. It passes over one filled level for every 20 anions, and up to as many empty ones that are spread over fewer than ten atoms. The optical permittivity is from r²SCAN in VASP.", "check_against_measurements": {"summary": "This method failed its check, against internal photoemission from one group on 12 channels and photoemission from seven groups on silicon. Between channels, a change in the insulator's conduction edge over the channel's valence edge was 0.68 eV off (root mean square), where 0.5 was allowed and predicting no change gives 0.70. A change of insulator was 0.69 eV off for electrons, against 0.64, and 0.87 for holes, against 0.92. Without silica, both were about twice as far off as predicting no change. Against internal photoemission, the conduction edges of insulators other than silica lay 0.5 eV too low on silicon, on average, and 0.5 eV too high on germanium. Barriers for holes were 0.7 eV too high on average, and Al₂O₃'s and HfO₂'s on silicon 0.9 to 2.3 eV too high. Nine of the alloy channels weren't compared, SiGe among them. The channel's gap, which the barrier for electrons subtracts, is unchecked, as are the density, the permittivity and the bonds.", "properties": {}}, "caveats": ["By our own rule, a cell is partly crystallised if its cations' strongest Bragg peak is over half a perfect crystal's. Glassy ones have 0.15 to 0.4 of it, and some lie between.", "The hybrid's gaps of these glasses can miss those of real films by about 2 eV either way. Silica's is 9.9 eV against a measured 8.9 (Afanas'ev and Stesmans, 2000)."], "quench_ps": 13.8, "partly_crystallised": false, "density_g_cm3": 4.159, "optical_permittivity_zz": 3.598, "gap_ev": {"r2scan": 3.174, "hse06": 4.078, "dielectric_dependent_pbe0": 5.039, "dielectric_dependent_pbe0_with_vibrations": 4.997}, "cations": {"Ca": {"anions_around": 5.074, "median_bond_angstrom": 2.331}, "La": {"anions_around": 5.667, "median_bond_angstrom": 2.413}}, "largest_force_left_ev_angstrom": 0.056, "structure_from_learned_potential": {"lattice_angstrom": [[12.122, 0.0, 0.0], [0.0, 12.122, 0.0], [0.0, 0.0, 12.122]], "sites_fractional": [["O", 0.3379, 0.3087, 0.829], ["La", 0.5595, 0.5617, 0.0079], ["O", 0.4561, 0.9803, 0.4208], ["O", 0.3926, 0.7878, 0.2017], ["Ca", 0.6084, 0.9505, 0.5211], ["La", 0.5655, 0.1005, 0.2837], ["O", 0.3258, 0.7159, 0.4909], ["Ca", 0.8134, 0.1467, 0.4167], ["O", 0.3541, 0.6002, 0.9606], ["O", 0.6712, 0.669, 0.8875], ["Ca", 0.2791, 0.468, 0.0968], ["O", 0.1149, 0.0651, 0.9723], ["La", 0.324, 0.893, 0.571], ["O", 0.1311, 0.9126, 0.2165], ["O", 0.5158, 0.9206, 0.6746], ["Ca", 0.2689, 0.7337, 0.0614], ["Ca", 0.2233, 0.2213, 0.692], ["Ca", 0.0321, 0.6019, 0.9518], ["O", 0.8962, 0.6748, 0.0447], ["Ca", 0.7305, 0.0447, 0.0437], ["O", 0.3461, 0.3089, 0.5755], ["O", 0.7649, 0.1157, 0.2375], ["La", 0.7385, 0.4384, 0.4406], ["Ca", 0.7302, 0.3473, 0.9151], ["O", 0.2367, 0.7981, 0.7149], ["O", 0.7777, 0.7462, 0.6654], ["La", 0.474, 0.0407, 0.8019], ["O", 0.1006, 0.2565, 0.55], ["O", 0.9349, 0.0065, 0.3883], ["La", 0.9711, 0.3757, 0.6481], ["La", 0.5619, 0.7341, 0.3005], ["O", 0.5379, 0.6658, 0.6922], ["Ca", 0.022, 0.7814, 0.135], ["O", 0.8791, 0.9306, 0.0909], ["O", 0.1678, 0.6345, 0.1759], ["O", 0.6898, 0.8527, 0.3963], ["La", 0.2195, 0.4632, 0.8331], ["O", 0.2801, 0.283, 0.0531], ["O", 0.8011, 0.3753, 0.7508], ["La", 0.4534, 0.2802, 0.9799], ["Ca", 0.4791, 0.3972, 0.2894], ["Ca", 0.056, 0.8635, 0.39], ["Ca", 0.6363, 0.8086, 0.7672], ["O", 0.9234, 0.7393, 0.3], ["O", 0.9581, 0.2458, 0.0906], ["O", 0.0631, 0.5629, 0.7587], ["La", 0.6896, 0.5541, 0.7276], ["O", 0.7156, 0.617, 0.3649], ["Ca", 0.1097, 0.2555, 0.9617], ["Ca", 0.0591, 0.3654, 0.1941], ["O", 0.6262, 0.9334, 0.921], ["O", 0.6302, 0.9455, 0.1731], ["O", 0.3595, 0.882, 0.9174], ["La", 0.1766, 0.9175, 0.8647], ["O", 0.5717, 0.428, 0.8638], ["O", 0.1137, 0.4469, 0.0099], ["O", 0.6442, 0.6969, 0.134], ["Ca", 0.1886, 0.6443, 0.6061], ["Ca", 0.6954, 0.2612, 0.6408], ["O", 0.732, 0.4594, 0.0648], ["O", 0.875, 0.5436, 0.5533], ["O", 0.023, 0.7308, 0.5226], ["Ca", 0.295, 0.2114, 0.2169], ["O", 0.4271, 0.2247, 0.3489], ["O", 0.907, 0.4442, 0.2814], ["La", 0.028, 0.0628, 0.1406], ["O", 0.3281, 0.5451, 0.6962], ["Ca", 0.0854, 0.1147, 0.4341], ["La", 0.2787, 0.6131, 0.3291], ["O", 0.2017, 0.9693, 0.4483], ["La", 0.4829, 0.9044, 0.0678], ["O", 0.8381, 0.2916, 0.5246], ["O", 0.4688, 0.4171, 0.1029], ["La", 0.8165, 0.7385, 0.4735], ["Ca", 0.9499, 0.6777, 0.6786], ["O", 0.1169, 0.7731, 0.9639], ["Ca", 0.4536, 0.5841, 0.5526], ["O", 0.3213, 0.0594, 0.6889], ["Ca", 0.7561, 0.789, 0.0064], ["O", 0.121, 0.1983, 0.2736], ["O", 0.0966, 0.3173, 0.7865], ["O", 0.1608, 0.5258, 0.4596], ["O", 0.2776, 0.4153, 0.2745], ["O", 0.6572, 0.3251, 0.3093], ["Ca", 0.8056, 0.9274, 0.2639], ["Ca", 0.4582, 0.38, 0.7115], ["La", 0.4459, 0.1628, 0.53], ["Ca", 0.2226, 0.3541, 0.446], ["O", 0.6544, 0.212, 0.0189], ["Ca", 0.999, 0.5755, 0.4043], ["La", 0.8114, 0.5909, 0.1874], ["O", 0.6041, 0.4362, 0.5904], ["O", 0.6438, 0.1265, 0.4903], ["O", 0.4095, 0.0545, 0.1666], ["La", 0.7783, 0.2961, 0.1659], ["Ca", 0.305, 0.942, 0.2893], ["O", 0.4698, 0.5715, 0.3594], ["Ca", 0.3806, 0.7001, 0.7964], ["O", 0.5383, 0.1943, 0.7133]]}, "structure_after_r2scan": {"lattice_angstrom": [[11.926, 0.326, -0.267], [0.326, 12.043, -0.048], [-0.267, -0.048, 12.375]], "sites_fractional": [["O", 0.345, 0.2923, 0.8242], ["La", 0.5631, 0.5619, 0.0121], ["O", 0.4654, 0.9591, 0.424], ["O", 0.3941, 0.7817, 0.1978], ["Ca", 0.6345, 0.9414, 0.5406], ["La", 0.5728, 0.0608, 0.2937], ["O", 0.307, 0.7216, 0.4839], ["Ca", 0.8079, 0.1585, 0.4177], ["O", 0.3455, 0.5766, 0.9534], ["O", 0.6692, 0.6762, 0.8855], ["Ca", 0.2774, 0.465, 0.0961], ["O", 0.1235, 0.0628, 0.9723], ["La", 0.3299, 0.8902, 0.5834], ["O", 0.1279, 0.911, 0.2307], ["O", 0.5108, 0.9469, 0.6706], ["Ca", 0.2736, 0.7255, 0.0517], ["Ca", 0.2174, 0.2118, 0.6839], ["Ca", 0.0302, 0.6082, 0.9501], ["O", 0.8958, 0.6786, 0.0493], ["Ca", 0.7275, 0.0478, 0.0435], ["O", 0.3391, 0.2904, 0.5695], ["O", 0.7604, 0.1162, 0.2386], ["La", 0.72, 0.4572, 0.452], ["Ca", 0.755, 0.3436, 0.9226], ["O", 0.2371, 0.7907, 0.7116], ["O", 0.7634, 0.8057, 0.642], ["La", 0.4685, 0.0634, 0.8031], ["O", 0.0913, 0.2633, 0.5429], ["O", 0.9358, 0.0082, 0.3996], ["La", 0.9652, 0.3805, 0.6497], ["La", 0.5611, 0.735, 0.3025], ["O", 0.5272, 0.6793, 0.6865], ["Ca", 0.0295, 0.7804, 0.1369], ["O", 0.8866, 0.9371, 0.0899], ["O", 0.1749, 0.6311, 0.1655], ["O", 0.6898, 0.8748, 0.3802], ["La", 0.2162, 0.4588, 0.829], ["O", 0.2912, 0.2778, 0.0532], ["O", 0.8013, 0.3737, 0.755], ["La", 0.4643, 0.291, 0.9812], ["Ca", 0.4822, 0.3916, 0.2923], ["Ca", 0.067, 0.8641, 0.4013], ["Ca", 0.6259, 0.8178, 0.7662], ["O", 0.9332, 0.7433, 0.301], ["O", 0.9504, 0.2475, 0.0808], ["O", 0.0537, 0.5667, 0.7576], ["La", 0.6753, 0.5452, 0.7403], ["O", 0.728, 0.6278, 0.3598], ["Ca", 0.1184, 0.2519, 0.9552], ["Ca", 0.0589, 0.363, 0.1831], ["O", 0.6119, 0.9467, 0.9183], ["O", 0.6429, 0.9345, 0.1561], ["O", 0.3555, 0.844, 0.9252], ["La", 0.1813, 0.9146, 0.8565], ["O", 0.5801, 0.4329, 0.8617], ["O", 0.1127, 0.4433, 0.0007], ["O", 0.6387, 0.696, 0.1329], ["Ca", 0.1812, 0.6461, 0.6025], ["Ca", 0.696, 0.2611, 0.6418], ["O", 0.7364, 0.4615, 0.0653], ["O", 0.8632, 0.5574, 0.5646], ["O", 0.0156, 0.7358, 0.5319], ["Ca", 0.3044, 0.2048, 0.215], ["O", 0.4443, 0.2132, 0.345], ["O", 0.9185, 0.4446, 0.2777], ["La", 0.0352, 0.0615, 0.1297], ["O", 0.3254, 0.5355, 0.6929], ["Ca", 0.084, 0.12, 0.4252], ["La", 0.2755, 0.6082, 0.3263], ["O", 0.2112, 0.9808, 0.4578], ["La", 0.4792, 0.9001, 0.0645], ["O", 0.8271, 0.3041, 0.5281], ["O", 0.4776, 0.4238, 0.1109], ["La", 0.8225, 0.757, 0.4663], ["Ca", 0.933, 0.6909, 0.6815], ["O", 0.1131, 0.7754, 0.961], ["Ca", 0.4442, 0.5865, 0.5541], ["O", 0.2915, 0.0378, 0.7268], ["Ca", 0.7474, 0.7946, 0.0144], ["O", 0.127, 0.1993, 0.2683], ["O", 0.0962, 0.3108, 0.7824], ["O", 0.1601, 0.5284, 0.4534], ["O", 0.282, 0.4119, 0.2748], ["O", 0.6696, 0.3395, 0.319], ["Ca", 0.8231, 0.9305, 0.2607], ["Ca", 0.4489, 0.37, 0.7031], ["La", 0.4526, 0.1484, 0.5194], ["Ca", 0.2147, 0.3503, 0.4396], ["O", 0.6587, 0.2206, 0.0146], ["Ca", 0.9881, 0.5699, 0.411], ["La", 0.8191, 0.5935, 0.1881], ["O", 0.5913, 0.4391, 0.5973], ["O", 0.6514, 0.1194, 0.4968], ["O", 0.4076, 0.0376, 0.1775], ["La", 0.7743, 0.2979, 0.1732], ["Ca", 0.3076, 0.9316, 0.2977], ["O", 0.4801, 0.5693, 0.3695], ["Ca", 0.3763, 0.6865, 0.8002], ["O", 0.5401, 0.194, 0.7023]]}, "run_times": ["r²SCAN and HSE06 on the channel's crystal in our DFT code (8 atoms): 26 s on 16 vCPUs (Intel Xeon).", "melt, quench and vibrations of the glass with PET-MAD, 6 runs (99 atoms): 1,885 to 1,964 s each on 4 vCPUs (AMD EPYC).", "r²SCAN relaxation of the glass in our DFT code, 6 runs (99 atoms): 185 to 927 s each on 16 vCPUs (AMD EPYC, Intel Xeon).", "levels of the glass in our DFT code, once with HSE06 and twice with dielectric-dependent PBE0, 6 runs (99 atoms): 221 to 698 s each on 16 vCPUs (AMD EPYC).", "melt and quench of the insulator on the channel with PET-MAD, 10 runs (214 atoms): 634 to 1,375 s each on 16 vCPUs (AMD EPYC, Intel Xeon).", "r²SCAN relaxation of the stack in our DFT code, 10 runs (214 atoms): 192 to 502 s each on 16 vCPUs (AMD EPYC, Intel Xeon)."]}